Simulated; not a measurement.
{"formula": "Cr2GaC", "space_group": "P6_3/mmc", "property": "the elastic constants, and the bulk, shear and Young's moduli", "method": {"name": "small strains, starting from the crystal as relaxed in vdW-DF3-opt2", "program": "VASP 6.6.1", "run_in": "vdW-DF3-opt2", "as_run": ["VASP strained the relaxed crystal, in vdW-DF3-opt2."], "in_general": "The cell is strained slightly along each independent direction, its atoms are relaxed, and the elastic constants are read from the stresses, in the ground state's own method and magnetic order. The moduli are Hill's means for a dense polycrystal at 0 K. They say how a perfect crystal gives at first, and nothing of when it yields or breaks. Our DFT code, VASP or ABINIT gives the forces and stresses, and our own scripts fit the constants to them. Outside our DFT code they also relax the atoms, and they correct VASP's stress for its cutoff."}, "notes": ["VASP strained the relaxed crystal, in vdW-DF3-opt2."], "structure": {"cell": {"a": 2.86, "c": 12.41}, "sites": [["Cr", "4f", "1/3", "2/3", 0.5851], ["Ga", "2c", "1/3", "2/3", 0.25], ["C", "2a", 0, 0, 0]], "relaxed_in": "vdW-DF3-opt2", "starting_structure": "a calculated one from the Materials Project"}, "values": {"bulk_modulus_in_GPa": 180, "shear_modulus_in_GPa": 120, "Young's_modulus_in_GPa": 294}, "notes_on_the_results": {"notes": ["Elastic constants in GPa (atoms relaxed under strains of about 2%, x along a and y in the plane of a and b, averaged over magnetic domains): C₁₁ = 321, C₁₂ = 81.3, C₁₃ = 122, C₃₃ = 331, C₄₄ = 133.", "A polycrystal, by Hill's mean: bulk modulus 180 GPa, shear modulus 120 GPa, Young's modulus 294 GPa, Poisson's ratio 0.23."]}, "run_times": {"this_calculation": ["The learned potential PET-OMat, finite-difference Hessian to precondition DFT's relaxation, 7 runs (16 atoms): 9 to 11 s each on 4 vCPUs (Intel Xeon), summing to 73 s.", "VASP, vdW-DF3-opt2 relaxation in a fixed cell for the elastic constants, 7 runs (16 atoms, 1,200 k-points, spin-polarised): from 43 min (2 steps) to 3.2 h (3 steps) on 32 vCPUs, summing to 16 h.", "Together these used 522 vCPU-hours."]}}